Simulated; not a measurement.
{"material": "amorphous Si₀.₈La₀.₂O₁.₉ on 4H-SiC", "family": "amorphous insulators on GaN and silicon carbide", "design": {"channel": "4H-SiC", "host": "Si", "guest": "La", "share": 0.2, "nitrogen": 0}, "what": "one periodic stack of amorphous Si₀.₈La₀.₂O₁.₉ and 4H-SiC(0001), with two interfaces", "formula": "La8C120H24O88Si152", "method": "Quenched from the melt with the learned potential PET-MAD, and partly relaxed in r²SCAN with the channel's inner planes held. The barriers use this stack's line-up, HSE06 edges for the channel, and dielectric-dependent PBE0 edges for the vibrating glass. The channel is two mirrored halves, whose backs are capped with hydrogen and face each other across a gap.", "check_against_measurements": {"summary": "Barriers for holes were compared with 18 photoemission values from three groups, mostly of simple oxides on GaN. A change of insulator within one group's values was 0.63 eV off, against 1.03 eV for predicting no change, but among the metal oxides alone it was hardly better than predicting no change. Barriers for electrons failed the same check (1.6 eV off, no better than no change), and oxynitrides, the interface's own dipole and the other properties are unchecked.", "properties": {"barrier for holes": {"bar": "missed, with an error in a change of 0.63 eV, where 0.5 was allowed and predicting no change gives 1.03", "least_change_taken_as_resolved": "0.65 eV"}}, "failed": {"barrier for electrons": "an error in a change of 1.63 eV, against a bar of 0.50 and 1.60 for predicting no change"}}, "caveats": ["The hybrid's gaps of these glasses can miss those of real films by about 2 eV either way. Silica's is 9.9 eV against a measured 8.9 (Afanas'ev and Stesmans, 2000), and MgO's barriers on GaN are 2.3 eV for holes and 0.1 for electrons, against a measured 1.2 and 2.8 (Supardan and colleagues, 2019)."], "caution": "Some of these results are doubtful; see the notes after them.", "against_photoemission": "This very pair wasn't compared. In the check's SiO₂ on 4H-SiC, the insulator's conduction edge over the channel's valence edge is 0.13 eV above one group's measured value, and the barrier for holes is 0.88 eV above one group's measured value. This design may miss by another amount.", "quench_ps": 13.8, "barriers_ev": {"electrons": 2.279, "holes": 2.755}, "r2scan_gap_at_one_k_point_ev": 1.767, "largest_force_left_ev_angstrom": 0.124, "structure_from_learned_potential": {"lattice_angstrom": [[9.228, 5.328, 0.0], [-9.228, 5.328, 0.0], [0.0, 0.0, 47.731]], "sites_fractional": [["Si", 0.9987, 0.5013, 0.5755], ["Si", 0.1701, 0.8349, 0.5739], ["Si", 0.9996, 0.9989, 0.5731], ["Si", 0.1598, 0.3302, 0.5727], ["Si", 0.3323, 0.6636, 0.5742], ["Si", 0.3331, 0.177, 0.5753], ["Si", 0.5041, 0.507, 0.5731], ["Si", 0.6662, 0.8383, 0.5726], ["Si", 0.5022, 0.006, 0.5742], ["Si", 0.6653, 0.3284, 0.5751], ["Si", 0.8345, 0.672, 0.5744], ["Si", 0.8304, 0.1699, 0.5745], ["C", 0.1675, 0.6668, 0.5615], ["C", 0.3345, 0.0072, 0.5624], ["C", 0.1648, 0.1664, 0.5605], ["C", 0.3315, 0.4976, 0.5608], ["C", 0.4965, 0.8344, 0.5612], ["C", 0.5022, 0.3376, 0.5618], ["C", 0.6693, 0.6722, 0.5603], ["C", 0.8347, 0.0043, 0.5611], ["C", 0.6668, 0.167, 0.5596], ["C", 0.8312, 0.5017, 0.5626], ["C", 0.0023, 0.8338, 0.5606], ["C", 0.9969, 0.3346, 0.561], ["Si", 0.1667, 0.6664, 0.5217], ["Si", 0.3337, 0.0018, 0.5219], ["Si", 0.1665, 0.1663, 0.5211], ["Si", 0.3328, 0.4995, 0.5212], ["Si", 0.499, 0.8336, 0.5214], ["Si", 0.5005, 0.3338, 0.5218], ["Si", 0.6674, 0.6674, 0.521], ["Si", 0.8336, 0.0012, 0.5213], ["Si", 0.6669, 0.1667, 0.521], ["Si", 0.8328, 0.5001, 0.5222], ["Si", 0.0004, 0.833, 0.5212], ["Si", 0.9989, 0.3334, 0.5214], ["C", 0.1667, 0.5, 0.5083], ["C", 0.3333, 0.8333, 0.5083], ["C", 0.1667, 1.0, 0.5083], ["C", 0.3333, 0.3333, 0.5083], ["C", 0.5, 0.6667, 0.5083], ["C", 0.5, 0.1667, 0.5083], ["C", 0.6667, 0.5, 0.5083], ["C", 0.8333, 0.8333, 0.5083], ["C", 0.6667, 1.0, 0.5083], ["C", 0.8333, 0.3333, 0.5083], ["C", 0.0, 0.6667, 0.5083], ["C", 0.0, 0.1667, 0.5083], ["Si", 0.1667, 0.5, 0.4686], ["Si", 0.3333, 0.8333, 0.4686], ["Si", 0.1667, 1.0, 0.4686], ["Si", 0.3333, 0.3333, 0.4686], ["Si", 0.5, 0.6667, 0.4686], ["Si", 0.5, 0.1667, 0.4686], ["Si", 0.6667, 0.5, 0.4686], ["Si", 0.8333, 0.8333, 0.4686], ["Si", 0.6667, 1.0, 0.4686], ["Si", 0.8333, 0.3333, 0.4686], ["Si", 0.0, 0.6667, 0.4686], ["Si", 0.0, 0.1667, 0.4686], ["C", 0.1667, 0.6667, 0.4554], ["C", 0.3333, 0.0, 0.4554], ["C", 0.1667, 0.1667, 0.4554], ["C", 0.3333, 0.5, 0.4554], ["C", 0.5, 0.8333, 0.4554], ["C", 0.5, 0.3333, 0.4554], ["C", 0.6667, 0.6667, 0.4554], ["C", 0.8333, 0.0, 0.4554], ["C", 0.6667, 0.1667, 0.4554], ["C", 0.8333, 0.5, 0.4554], ["C", 0.0, 0.8333, 0.4554], ["C", 0.0, 0.3333, 0.4554], ["Si", 0.1667, 0.6667, 0.4159], ["Si", 0.3333, 0.0, 0.4159], ["Si", 0.1667, 0.1667, 0.4159], ["Si", 0.3333, 0.5, 0.4159], ["Si", 0.5, 0.8333, 0.4159], ["Si", 0.5, 0.3333, 0.4159], ["Si", 0.6667, 0.6667, 0.4159], ["Si", 0.8333, 0.0, 0.4159], ["Si", 0.6667, 0.1667, 0.4159], ["Si", 0.8333, 0.5, 0.4159], ["Si", 0.0, 0.8333, 0.4159], ["Si", 0.0, 0.3333, 0.4159], ["C", 1.0, 0.5, 0.4028], ["C", 0.1667, 0.8333, 0.4028], ["C", 0.0, 0.0, 0.4028], ["C", 0.1667, 0.3333, 0.4028], ["C", 0.3333, 0.6667, 0.4028], ["C", 0.3333, 0.1667, 0.4028], ["C", 0.5, 0.5, 0.4028], ["C", 0.6667, 0.8333, 0.4028], ["C", 0.5, 1.0, 0.4028], ["C", 0.6667, 0.3333, 0.4028], ["C", 0.8333, 0.6667, 0.4028], ["C", 0.8333, 0.1667, 0.4028], ["Si", 1.0, 0.5, 0.3631], ["Si", 0.1667, 0.8333, 0.3631], ["Si", 0.0, 0.0, 0.3631], ["Si", 0.1667, 0.3333, 0.3631], ["Si", 0.3333, 0.6667, 0.3631], ["Si", 0.3333, 0.1667, 0.3631], ["Si", 0.5, 0.5, 0.3631], ["Si", 0.6667, 0.8333, 0.3631], ["Si", 0.5, 1.0, 0.3631], ["Si", 0.6667, 0.3333, 0.3631], ["Si", 0.8333, 0.6667, 0.3631], ["Si", 0.8333, 0.1667, 0.3631], ["C", 0.1667, 0.6667, 0.3499], ["C", 0.3333, 0.0, 0.3499], ["C", 0.1667, 0.1667, 0.3499], ["C", 0.3333, 0.5, 0.3499], ["C", 0.5, 0.8333, 0.3499], ["C", 0.5, 0.3333, 0.3499], ["C", 0.6667, 0.6667, 0.3499], ["C", 0.8333, 0.0, 0.3499], ["C", 0.6667, 0.1667, 0.3499], ["C", 0.8333, 0.5, 0.3499], ["C", 0.0, 0.8333, 0.3499], ["C", 0.0, 0.3333, 0.3499], ["H", 0.1667, 0.6667, 0.3275], ["H", 0.3333, 0.0, 0.3275], ["H", 0.1667, 0.1667, 0.3275], ["H", 0.3333, 0.5, 0.3275], ["H", 0.5, 0.8333, 0.3275], ["H", 0.5, 0.3333, 0.3275], ["H", 0.6667, 0.6667, 0.3275], ["H", 0.8333, 0.0, 0.3275], ["H", 0.6667, 0.1667, 0.3275], ["H", 0.8333, 0.5, 0.3275], ["H", 0.0, 0.8333, 0.3275], ["H", 0.0, 0.3333, 0.3275], ["Si", 0.9916, 0.493, 0.9972], ["Si", 0.1661, 0.8315, 0.0062], ["Si", 0.9993, 0.0003, 0.0028], ["Si", 0.1617, 0.3291, 0.9984], ["Si", 0.3325, 0.6669, 0.9955], ["Si", 0.3349, 0.1726, 0.9991], ["Si", 0.5053, 0.5102, 0.9987], ["Si", 0.6666, 0.8358, 0.0027], ["Si", 0.498, 0.994, 0.9986], ["Si", 0.6595, 0.3309, 0.999], ["Si", 0.8294, 0.6656, 0.0008], ["Si", 0.8317, 0.1648, 0.0011], ["C", 0.1615, 0.6618, 0.0114], ["C", 0.3334, 0.0017, 0.012], ["C", 0.1681, 0.1675, 0.0135], ["C", 0.3311, 0.4983, 0.0105], ["C", 0.4967, 0.8314, 0.0132], ["C", 0.4989, 0.338, 0.0128], ["C", 0.6674, 0.6687, 0.0151], ["C", 0.8335, 0.0011, 0.0153], ["C", 0.6631, 0.1647, 0.0121], ["C", 0.8296, 0.4976, 0.0119], ["C", 0.9989, 0.8317, 0.0134], ["C", 0.999, 0.334, 0.0129], ["Si", 0.1657, 0.6647, 0.0524], ["Si", 0.3341, 0.0009, 0.0529], ["Si", 0.1678, 0.1683, 0.0528], ["Si", 0.3332, 0.4998, 0.0513], ["Si", 0.4991, 0.8327, 0.0524], ["Si", 0.4998, 0.335, 0.0524], ["Si", 0.666, 0.6661, 0.0535], ["Si", 0.8332, 0.0006, 0.0538], ["Si", 0.666, 0.1661, 0.0522], ["Si", 0.8323, 0.4988, 0.0521], ["Si", 0.9994, 0.8328, 0.0537], ["Si", 0.0002, 0.334, 0.0524], ["C", 0.1667, 0.5, 0.0658], ["C", 0.3333, 0.8333, 0.0658], ["C", 0.1667, 1.0, 0.0658], ["C", 0.3333, 0.3333, 0.0658], ["C", 0.5, 0.6667, 0.0658], ["C", 0.5, 0.1667, 0.0658], ["C", 0.6667, 0.5, 0.0658], ["C", 0.8333, 0.8333, 0.0658], ["C", 0.6667, 1.0, 0.0658], ["C", 0.8333, 0.3333, 0.0658], ["C", 0.0, 0.6667, 0.0658], ["C", 0.0, 0.1667, 0.0658], ["Si", 0.1667, 0.5, 0.1055], ["Si", 0.3333, 0.8333, 0.1055], ["Si", 0.1667, 1.0, 0.1055], ["Si", 0.3333, 0.3333, 0.1055], ["Si", 0.5, 0.6667, 0.1055], ["Si", 0.5, 0.1667, 0.1055], ["Si", 0.6667, 0.5, 0.1055], ["Si", 0.8333, 0.8333, 0.1055], ["Si", 0.6667, 1.0, 0.1055], ["Si", 0.8333, 0.3333, 0.1055], ["Si", 0.0, 0.6667, 0.1055], ["Si", 0.0, 0.1667, 0.1055], ["C", 0.1667, 0.6667, 0.1187], ["C", 0.3333, 0.0, 0.1187], ["C", 0.1667, 0.1667, 0.1187], ["C", 0.3333, 0.5, 0.1187], ["C", 0.5, 0.8333, 0.1187], ["C", 0.5, 0.3333, 0.1187], ["C", 0.6667, 0.6667, 0.1187], ["C", 0.8333, 0.0, 0.1187], ["C", 0.6667, 0.1667, 0.1187], ["C", 0.8333, 0.5, 0.1187], ["C", 0.0, 0.8333, 0.1187], ["C", 0.0, 0.3333, 0.1187], ["Si", 0.1667, 0.6667, 0.1583], ["Si", 0.3333, 0.0, 0.1583], ["Si", 0.1667, 0.1667, 0.1583], ["Si", 0.3333, 0.5, 0.1583], ["Si", 0.5, 0.8333, 0.1583], ["Si", 0.5, 0.3333, 0.1583], ["Si", 0.6667, 0.6667, 0.1583], ["Si", 0.8333, 0.0, 0.1583], ["Si", 0.6667, 0.1667, 0.1583], ["Si", 0.8333, 0.5, 0.1583], ["Si", 0.0, 0.8333, 0.1583], ["Si", 0.0, 0.3333, 0.1583], ["C", 1.0, 0.5, 0.1713], ["C", 0.1667, 0.8333, 0.1713], ["C", 0.0, 0.0, 0.1713], ["C", 0.1667, 0.3333, 0.1713], ["C", 0.3333, 0.6667, 0.1713], ["C", 0.3333, 0.1667, 0.1713], ["C", 0.5, 0.5, 0.1713], ["C", 0.6667, 0.8333, 0.1713], ["C", 0.5, 1.0, 0.1713], ["C", 0.6667, 0.3333, 0.1713], ["C", 0.8333, 0.6667, 0.1713], ["C", 0.8333, 0.1667, 0.1713], ["Si", 1.0, 0.5, 0.211], ["Si", 0.1667, 0.8333, 0.211], ["Si", 0.0, 0.0, 0.211], ["Si", 0.1667, 0.3333, 0.211], ["Si", 0.3333, 0.6667, 0.211], ["Si", 0.3333, 0.1667, 0.211], ["Si", 0.5, 0.5, 0.211], ["Si", 0.6667, 0.8333, 0.211], ["Si", 0.5, 1.0, 0.211], ["Si", 0.6667, 0.3333, 0.211], ["Si", 0.8333, 0.6667, 0.211], ["Si", 0.8333, 0.1667, 0.211], ["C", 0.1667, 0.6667, 0.2242], ["C", 0.3333, 0.0, 0.2242], ["C", 0.1667, 0.1667, 0.2242], ["C", 0.3333, 0.5, 0.2242], ["C", 0.5, 0.8333, 0.2242], ["C", 0.5, 0.3333, 0.2242], ["C", 0.6667, 0.6667, 0.2242], ["C", 0.8333, 0.0, 0.2242], ["C", 0.6667, 0.1667, 0.2242], ["C", 0.8333, 0.5, 0.2242], ["C", 0.0, 0.8333, 0.2242], ["C", 0.0, 0.3333, 0.2242], ["H", 0.1667, 0.6667, 0.2466], ["H", 0.3333, 0.0, 0.2466], ["H", 0.1667, 0.1667, 0.2466], ["H", 0.3333, 0.5, 0.2466], ["H", 0.5, 0.8333, 0.2466], ["H", 0.5, 0.3333, 0.2466], ["H", 0.6667, 0.6667, 0.2466], ["H", 0.8333, 0.0, 0.2466], ["H", 0.6667, 0.1667, 0.2466], ["H", 0.8333, 0.5, 0.2466], ["H", 0.0, 0.8333, 0.2466], ["H", 0.0, 0.3333, 0.2466], ["Si", 0.0329, 0.3802, 0.7682], ["O", 0.1599, 0.6801, 0.6564], ["O", 0.3193, 0.9552, 0.657], ["Si", 0.9285, 0.8976, 0.8288], ["O", 0.1783, 0.7229, 0.7142], ["O", 0.5516, 0.4174, 0.789], ["O", 0.7395, 0.5379, 0.8292], ["O", 0.5194, 0.0219, 0.6083], ["O", 0.7529, 0.792, 0.8262], ["Si", 0.5335, 0.1847, 0.728], ["O", 0.4766, 0.8801, 0.9112], ["O", 0.5374, 0.1443, 0.842], ["Si", 0.1844, 0.8276, 0.6415], ["Si", 0.1067, 0.4083, 0.8831], ["Si", 0.7184, 0.2184, 0.7802], ["Si", 0.665, 0.6312, 0.8404], ["O", 0.3005, 0.6296, 0.8288], ["O", 0.6554, 0.2935, 0.6082], ["O", 0.2949, 0.7482, 0.7664], ["La", 0.6248, 0.3707, 0.8848], ["Si", 0.1543, 0.6919, 0.7476], ["O", 0.7918, 0.4025, 0.9148], ["Si", 0.2434, 0.2746, 0.6283], ["O", 0.5022, 0.372, 0.9213], ["O", 0.9579, 0.0599, 0.8334], ["O", 0.0447, 0.4275, 0.9128], ["O", 0.0317, 0.8338, 0.6494], ["O", 0.5406, 0.8897, 0.8406], ["O", 0.1784, 0.832, 0.6078], ["O", 0.6351, 0.3204, 0.9652], ["O", 0.5054, 0.5635, 0.8248], ["O", 0.77, 0.3778, 0.7925], ["O", 0.8138, 0.1723, 0.6092], ["Si", 0.6903, 0.7023, 0.9542], ["O", 0.983, 0.8313, 0.8531], ["O", 0.5607, 0.3851, 0.6796], ["O", 0.6362, 0.6084, 0.8729], ["O", 0.0096, 0.6538, 0.9256], ["O", 0.6662, 0.8455, 0.6064], ["Si", 0.4267, 0.5864, 0.6277], ["O", 0.4118, 0.2859, 0.838], ["O", 0.8226, 0.6826, 0.9668], ["O", 0.8549, 0.5043, 0.6794], ["O", 0.4884, 0.9865, 0.965], ["O", 0.2585, 0.9793, 0.8427], ["O", 0.0363, 0.2344, 0.8769], ["O", 0.0107, 0.2422, 0.6871], ["Si", 0.4263, 0.3964, 0.8121], ["O", 0.4735, 0.3022, 0.7313], ["Si", 0.6283, 0.06, 0.8364], ["La", 0.4711, 0.7591, 0.7949], ["O", 0.0137, 0.8893, 0.8014], ["Si", 0.4574, 0.3929, 0.7043], ["O", 0.7795, 0.7428, 0.7171], ["O", 0.2518, 0.8962, 0.933], ["O", 0.9427, 0.9435, 0.7562], ["O", 0.5439, 0.5518, 0.9647], ["O", 0.514, 0.5346, 0.6072], ["Si", 0.6995, 0.3573, 0.6797], ["O", 0.281, 0.3442, 0.7957], ["O", 0.3252, 0.6733, 0.9631], ["O", 0.3388, 0.645, 0.6087], ["Si", 0.1286, 0.5525, 0.8278], ["Si", 0.1274, 0.1871, 0.6853], ["O", 0.3245, 0.4353, 0.6446], ["O", 0.8621, 0.2395, 0.7643], ["Si", 0.8826, 0.9161, 0.9101], ["O", 0.0948, 0.6896, 0.8281], ["O", 0.6783, 0.8335, 0.9688], ["Si", 0.918, 0.8461, 0.6282], ["Si", 0.6634, 0.1515, 0.6257], ["La", 0.4629, 0.7139, 0.8808], ["Si", 0.9801, 0.1383, 0.9549], ["O", 0.3517, 0.185, 0.965], ["O", 0.1066, 0.2973, 0.7532], ["O", 0.4091, 0.0351, 0.7167], ["O", 0.7392, 0.7689, 0.9225], ["O", 0.52, 0.7156, 0.6503], ["O", 0.7122, 0.2581, 0.6547], ["O", 0.2857, 0.3017, 0.6985], ["Si", 0.619, 0.7157, 0.7256], ["O", 0.9958, 0.9859, 0.6075], ["O", 0.0632, 0.4412, 0.8005], ["O", 0.0435, 0.5166, 0.7506], ["O", 0.5892, 0.7208, 0.7583], ["O", 0.0604, 0.7793, 0.7536], ["O", 0.996, 0.0061, 0.9689], ["Si", 0.113, 0.8094, 0.9129], ["O", 0.5896, 0.1636, 0.7581], ["O", 0.1432, 0.3097, 0.6072], ["O", 0.3265, 0.2116, 0.6093], ["O", 0.9663, 0.4685, 0.9636], ["La", 0.9797, 0.7587, 0.6989], ["O", 0.1559, 0.1623, 0.6528], ["Si", 0.1286, 0.818, 0.8505], ["O", 0.049, 0.4626, 0.8561], ["La", 0.2256, 0.1699, 0.7633], ["O", 0.0211, 0.8934, 0.9097], ["O", 0.1649, 0.7865, 0.8817], ["O", 0.7757, 0.1406, 0.8549], ["La", 0.8623, 0.0512, 0.7241], ["O", 0.2787, 0.4936, 0.8841], ["O", 0.1268, 0.2881, 0.9645], ["Si", 0.384, 0.1234, 0.8278], ["Si", 0.4281, 0.9613, 0.9327], ["O", 0.355, 0.1139, 0.7951], ["O", 0.6683, 0.087, 0.8026], ["O", 0.8415, 0.7006, 0.6087], ["Si", 0.6643, 0.8686, 0.6397], ["O", 0.8447, 0.1524, 0.9672], ["O", 0.8125, 0.6456, 0.7776], ["O", 0.8093, 0.8642, 0.6501], ["O", 0.6501, 0.0053, 0.6491], ["La", 0.0078, 0.4319, 0.6522], ["Si", 0.7228, 0.4985, 0.7956], ["Si", 0.9483, 0.4826, 0.9294], ["O", 0.0579, 0.0365, 0.7031], ["La", 0.4019, 0.8557, 0.6893], ["O", 0.4925, 0.1329, 0.9232], ["Si", 0.4947, 0.2585, 0.9439], ["Si", 0.9019, 0.1017, 0.8622], ["O", 0.9345, 0.0747, 0.924], ["Si", 0.9467, 0.8098, 0.7714], ["O", 0.9997, 0.4974, 0.609], ["O", 0.8306, 0.9483, 0.8798], ["O", 0.4998, 0.5565, 0.7119], ["O", 0.6155, 0.8552, 0.7108], ["O", 0.6778, 0.2622, 0.7082]]}, "structure_after_r2scan": {"lattice_angstrom": [[9.228, 5.328, 0.0], [-9.228, 5.328, 0.0], [0.0, 0.0, 47.731]], "sites_fractional": [["Si", 0.9994, 0.5001, 0.5753], ["Si", 0.1713, 0.8338, 0.574], ["Si", 0.0003, 0.9971, 0.5732], ["Si", 0.1603, 0.3285, 0.5729], ["Si", 0.3331, 0.6623, 0.5741], ["Si", 0.3338, 0.1755, 0.5749], ["Si", 0.5045, 0.5053, 0.573], ["Si", 0.6669, 0.8366, 0.5725], ["Si", 0.5026, 0.0042, 0.5743], ["Si", 0.6656, 0.3271, 0.5751], ["Si", 0.8352, 0.6705, 0.5744], ["Si", 0.8313, 0.1681, 0.5742], ["C", 0.1683, 0.6659, 0.5615], ["C", 0.3351, 0.0058, 0.5624], ["C", 0.1649, 0.1649, 0.5605], ["C", 0.3317, 0.4962, 0.5608], ["C", 0.4973, 0.8331, 0.5613], ["C", 0.5029, 0.3365, 0.5617], ["C", 0.6697, 0.6707, 0.5603], ["C", 0.8354, 0.0026, 0.5611], ["C", 0.6673, 0.1657, 0.5596], ["C", 0.8315, 0.5003, 0.5626], ["C", 0.0033, 0.8326, 0.5607], ["C", 0.9979, 0.3336, 0.561], ["Si", 0.1669, 0.6662, 0.5217], ["Si", 0.3338, 0.0016, 0.522], ["Si", 0.1663, 0.1659, 0.5212], ["Si", 0.3327, 0.4991, 0.5213], ["Si", 0.499, 0.8333, 0.5215], ["Si", 0.5007, 0.3337, 0.5217], ["Si", 0.6675, 0.6672, 0.5211], ["Si", 0.8338, 0.001, 0.5214], ["Si", 0.6669, 0.1665, 0.5211], ["Si", 0.8327, 0.4999, 0.5222], ["Si", 0.0006, 0.8328, 0.5213], ["Si", 0.9991, 0.3332, 0.5215], ["C", 0.1667, 0.5, 0.5083], ["C", 0.3333, 0.8333, 0.5083], ["C", 0.1667, 1.0, 0.5083], ["C", 0.3333, 0.3333, 0.5083], ["C", 0.5, 0.6667, 0.5083], ["C", 0.5, 0.1667, 0.5083], ["C", 0.6667, 0.5, 0.5083], ["C", 0.8333, 0.8333, 0.5083], ["C", 0.6667, 1.0, 0.5083], ["C", 0.8333, 0.3333, 0.5083], ["C", 0.0, 0.6667, 0.5083], ["C", 0.0, 0.1667, 0.5083], ["Si", 0.1667, 0.5, 0.4686], ["Si", 0.3333, 0.8333, 0.4686], ["Si", 0.1667, 1.0, 0.4686], ["Si", 0.3333, 0.3333, 0.4686], ["Si", 0.5, 0.6667, 0.4686], ["Si", 0.5, 0.1667, 0.4686], ["Si", 0.6667, 0.5, 0.4686], ["Si", 0.8333, 0.8333, 0.4686], ["Si", 0.6667, 1.0, 0.4686], ["Si", 0.8333, 0.3333, 0.4686], ["Si", 0.0, 0.6667, 0.4686], ["Si", 0.0, 0.1667, 0.4686], ["C", 0.1667, 0.6667, 0.4554], ["C", 0.3333, 0.0, 0.4554], ["C", 0.1667, 0.1667, 0.4554], ["C", 0.3333, 0.5, 0.4554], ["C", 0.5, 0.8333, 0.4554], ["C", 0.5, 0.3333, 0.4554], ["C", 0.6667, 0.6667, 0.4554], ["C", 0.8333, 0.0, 0.4554], ["C", 0.6667, 0.1667, 0.4554], ["C", 0.8333, 0.5, 0.4554], ["C", 0.0, 0.8333, 0.4554], ["C", 0.0, 0.3333, 0.4554], ["Si", 0.1667, 0.6667, 0.4159], ["Si", 0.3333, 0.0, 0.4159], ["Si", 0.1667, 0.1667, 0.4159], ["Si", 0.3333, 0.5, 0.4159], ["Si", 0.5, 0.8333, 0.4159], ["Si", 0.5, 0.3333, 0.4159], ["Si", 0.6667, 0.6667, 0.4159], ["Si", 0.8333, 0.0, 0.4159], ["Si", 0.6667, 0.1667, 0.4159], ["Si", 0.8333, 0.5, 0.4159], ["Si", 0.0, 0.8333, 0.4159], ["Si", 0.0, 0.3333, 0.4159], ["C", 1.0, 0.5, 0.4028], ["C", 0.1667, 0.8333, 0.4028], ["C", 0.0, 0.0, 0.4028], ["C", 0.1667, 0.3333, 0.4028], ["C", 0.3333, 0.6667, 0.4028], ["C", 0.3333, 0.1667, 0.4028], ["C", 0.5, 0.5, 0.4028], ["C", 0.6667, 0.8333, 0.4028], ["C", 0.5, 1.0, 0.4028], ["C", 0.6667, 0.3333, 0.4028], ["C", 0.8333, 0.6667, 0.4028], ["C", 0.8333, 0.1667, 0.4028], ["Si", 1.0, 0.5, 0.3631], ["Si", 0.1667, 0.8333, 0.3631], ["Si", 0.0, 0.0, 0.3631], ["Si", 0.1667, 0.3333, 0.3631], ["Si", 0.3333, 0.6667, 0.3631], ["Si", 0.3333, 0.1667, 0.3631], ["Si", 0.5, 0.5, 0.3631], ["Si", 0.6667, 0.8333, 0.3631], ["Si", 0.5, 1.0, 0.3631], ["Si", 0.6667, 0.3333, 0.3631], ["Si", 0.8333, 0.6667, 0.3631], ["Si", 0.8333, 0.1667, 0.3631], ["C", 0.1667, 0.6667, 0.3499], ["C", 0.3333, 0.0, 0.3499], ["C", 0.1667, 0.1667, 0.3499], ["C", 0.3333, 0.5, 0.3499], ["C", 0.5, 0.8333, 0.3499], ["C", 0.5, 0.3333, 0.3499], ["C", 0.6667, 0.6667, 0.3499], ["C", 0.8333, 0.0, 0.3499], ["C", 0.6667, 0.1667, 0.3499], ["C", 0.8333, 0.5, 0.3499], ["C", 0.0, 0.8333, 0.3499], ["C", 0.0, 0.3333, 0.3499], ["H", 0.1667, 0.6667, 0.3275], ["H", 0.3333, 0.0, 0.3275], ["H", 0.1667, 0.1667, 0.3275], ["H", 0.3333, 0.5, 0.3275], ["H", 0.5, 0.8333, 0.3275], ["H", 0.5, 0.3333, 0.3275], ["H", 0.6667, 0.6667, 0.3275], ["H", 0.8333, 0.0, 0.3275], ["H", 0.6667, 0.1667, 0.3275], ["H", 0.8333, 0.5, 0.3275], ["H", 0.0, 0.8333, 0.3275], ["H", 0.0, 0.3333, 0.3275], ["Si", 0.9927, 0.491, 0.9977], ["Si", 0.1672, 0.8305, 0.006], ["Si", 0.0005, 0.9991, 0.0029], ["Si", 0.1629, 0.3278, 0.9984], ["Si", 0.3325, 0.6659, 0.9959], ["Si", 0.3362, 0.1712, 0.9993], ["Si", 0.5059, 0.5087, 0.9988], ["Si", 0.6675, 0.8345, 0.0025], ["Si", 0.5004, 0.9939, 0.9989], ["Si", 0.6615, 0.3304, 0.9993], ["Si", 0.831, 0.6646, 0.0012], ["Si", 0.8335, 0.1636, 0.0007], ["C", 0.162, 0.6608, 0.0116], ["C", 0.3347, 0.0005, 0.012], ["C", 0.1695, 0.1664, 0.0135], ["C", 0.332, 0.4975, 0.0105], ["C", 0.4981, 0.8307, 0.0132], ["C", 0.5001, 0.337, 0.0129], ["C", 0.6682, 0.6678, 0.015], ["C", 0.8339, 0.9996, 0.0152], ["C", 0.6654, 0.1645, 0.0121], ["C", 0.8309, 0.4969, 0.0121], ["C", 0.0002, 0.8308, 0.0136], ["C", 0.0001, 0.3324, 0.013], ["Si", 0.1656, 0.6647, 0.0524], ["Si", 0.334, 0.0005, 0.0529], ["Si", 0.1681, 0.168, 0.0527], ["Si", 0.3332, 0.4993, 0.0513], ["Si", 0.4995, 0.8325, 0.0523], ["Si", 0.4997, 0.3349, 0.0523], ["Si", 0.6661, 0.666, 0.0534], ["Si", 0.8331, 0.0004, 0.0536], ["Si", 0.6667, 0.166, 0.0521], ["Si", 0.8324, 0.4987, 0.0522], ["Si", 0.9996, 0.8326, 0.0537], ["Si", 0.0002, 0.3335, 0.0523], ["C", 0.1667, 0.5, 0.0658], ["C", 0.3333, 0.8333, 0.0658], ["C", 0.1667, 1.0, 0.0658], ["C", 0.3333, 0.3333, 0.0658], ["C", 0.5, 0.6667, 0.0658], ["C", 0.5, 0.1667, 0.0658], ["C", 0.6667, 0.5, 0.0658], ["C", 0.8333, 0.8333, 0.0658], ["C", 0.6667, 1.0, 0.0658], ["C", 0.8333, 0.3333, 0.0658], ["C", 0.0, 0.6667, 0.0658], ["C", 0.0, 0.1667, 0.0658], ["Si", 0.1667, 0.5, 0.1055], ["Si", 0.3333, 0.8333, 0.1055], ["Si", 0.1667, 1.0, 0.1055], ["Si", 0.3333, 0.3333, 0.1055], ["Si", 0.5, 0.6667, 0.1055], ["Si", 0.5, 0.1667, 0.1055], ["Si", 0.6667, 0.5, 0.1055], ["Si", 0.8333, 0.8333, 0.1055], ["Si", 0.6667, 1.0, 0.1055], ["Si", 0.8333, 0.3333, 0.1055], ["Si", 0.0, 0.6667, 0.1055], ["Si", 0.0, 0.1667, 0.1055], ["C", 0.1667, 0.6667, 0.1187], ["C", 0.3333, 0.0, 0.1187], ["C", 0.1667, 0.1667, 0.1187], ["C", 0.3333, 0.5, 0.1187], ["C", 0.5, 0.8333, 0.1187], ["C", 0.5, 0.3333, 0.1187], ["C", 0.6667, 0.6667, 0.1187], ["C", 0.8333, 0.0, 0.1187], ["C", 0.6667, 0.1667, 0.1187], ["C", 0.8333, 0.5, 0.1187], ["C", 0.0, 0.8333, 0.1187], ["C", 0.0, 0.3333, 0.1187], ["Si", 0.1667, 0.6667, 0.1583], ["Si", 0.3333, 0.0, 0.1583], ["Si", 0.1667, 0.1667, 0.1583], ["Si", 0.3333, 0.5, 0.1583], ["Si", 0.5, 0.8333, 0.1583], ["Si", 0.5, 0.3333, 0.1583], ["Si", 0.6667, 0.6667, 0.1583], ["Si", 0.8333, 0.0, 0.1583], ["Si", 0.6667, 0.1667, 0.1583], ["Si", 0.8333, 0.5, 0.1583], ["Si", 0.0, 0.8333, 0.1583], ["Si", 0.0, 0.3333, 0.1583], ["C", 1.0, 0.5, 0.1713], ["C", 0.1667, 0.8333, 0.1713], ["C", 0.0, 0.0, 0.1713], ["C", 0.1667, 0.3333, 0.1713], ["C", 0.3333, 0.6667, 0.1713], ["C", 0.3333, 0.1667, 0.1713], ["C", 0.5, 0.5, 0.1713], ["C", 0.6667, 0.8333, 0.1713], ["C", 0.5, 1.0, 0.1713], ["C", 0.6667, 0.3333, 0.1713], ["C", 0.8333, 0.6667, 0.1713], ["C", 0.8333, 0.1667, 0.1713], ["Si", 1.0, 0.5, 0.211], ["Si", 0.1667, 0.8333, 0.211], ["Si", 0.0, 0.0, 0.211], ["Si", 0.1667, 0.3333, 0.211], ["Si", 0.3333, 0.6667, 0.211], ["Si", 0.3333, 0.1667, 0.211], ["Si", 0.5, 0.5, 0.211], ["Si", 0.6667, 0.8333, 0.211], ["Si", 0.5, 1.0, 0.211], ["Si", 0.6667, 0.3333, 0.211], ["Si", 0.8333, 0.6667, 0.211], ["Si", 0.8333, 0.1667, 0.211], ["C", 0.1667, 0.6667, 0.2242], ["C", 0.3333, 0.0, 0.2242], ["C", 0.1667, 0.1667, 0.2242], ["C", 0.3333, 0.5, 0.2242], ["C", 0.5, 0.8333, 0.2242], ["C", 0.5, 0.3333, 0.2242], ["C", 0.6667, 0.6667, 0.2242], ["C", 0.8333, 0.0, 0.2242], ["C", 0.6667, 0.1667, 0.2242], ["C", 0.8333, 0.5, 0.2242], ["C", 0.0, 0.8333, 0.2242], ["C", 0.0, 0.3333, 0.2242], ["H", 0.1667, 0.6667, 0.2466], ["H", 0.3333, 0.0, 0.2466], ["H", 0.1667, 0.1667, 0.2466], ["H", 0.3333, 0.5, 0.2466], ["H", 0.5, 0.8333, 0.2466], ["H", 0.5, 0.3333, 0.2466], ["H", 0.6667, 0.6667, 0.2466], ["H", 0.8333, 0.0, 0.2466], ["H", 0.6667, 0.1667, 0.2466], ["H", 0.8333, 0.5, 0.2466], ["H", 0.0, 0.8333, 0.2466], ["H", 0.0, 0.3333, 0.2466], ["Si", 0.0566, 0.3697, 0.769], ["O", 0.1634, 0.6745, 0.656], ["O", 0.3201, 0.9488, 0.6581], ["Si", 0.9492, 0.8881, 0.8289], ["O", 0.2001, 0.713, 0.7145], ["O", 0.577, 0.403, 0.7898], ["O", 0.7594, 0.5304, 0.8308], ["O", 0.5213, 0.0199, 0.6083], ["O", 0.7735, 0.7841, 0.8259], ["Si", 0.5552, 0.1815, 0.7287], ["O", 0.4914, 0.884, 0.9115], ["O", 0.5582, 0.1341, 0.8425], ["Si", 0.1877, 0.8232, 0.6415], ["Si", 0.1167, 0.3986, 0.8847], ["Si", 0.7424, 0.2125, 0.7812], ["Si", 0.683, 0.6247, 0.8405], ["O", 0.3216, 0.6189, 0.8317], ["O", 0.6559, 0.2908, 0.6083], ["O", 0.313, 0.7344, 0.7672], ["La", 0.6278, 0.3636, 0.8856], ["Si", 0.1747, 0.6785, 0.7478], ["O", 0.8012, 0.4099, 0.9152], ["Si", 0.2452, 0.2715, 0.6281], ["O", 0.5051, 0.3703, 0.9216], ["O", 0.9827, 0.0521, 0.8335], ["O", 0.0399, 0.4063, 0.9135], ["O", 0.0346, 0.8285, 0.6493], ["O", 0.5619, 0.8812, 0.8411], ["O", 0.1842, 0.8315, 0.6079], ["O", 0.6386, 0.3212, 0.9656], ["O", 0.5266, 0.5528, 0.8237], ["O", 0.7978, 0.3689, 0.7954], ["O", 0.8157, 0.17, 0.609], ["Si", 0.6925, 0.6991, 0.9542], ["O", 0.0014, 0.8209, 0.8534], ["O", 0.5728, 0.379, 0.6799], ["O", 0.6474, 0.6043, 0.8728], ["O", 0.0346, 0.6499, 0.9273], ["O", 0.6673, 0.8421, 0.6063], ["Si", 0.4274, 0.5828, 0.6275], ["O", 0.4324, 0.2754, 0.8384], ["O", 0.8249, 0.6808, 0.9671], ["O", 0.8685, 0.5001, 0.6794], ["O", 0.4969, 0.988, 0.9652], ["O", 0.2788, 0.9705, 0.844], ["O", 0.0583, 0.2274, 0.8772], ["O", 0.0194, 0.227, 0.6892], ["Si", 0.4498, 0.3845, 0.8119], ["O", 0.4863, 0.2917, 0.7316], ["Si", 0.6502, 0.0513, 0.8365], ["La", 0.4881, 0.7455, 0.7956], ["O", 0.0353, 0.8775, 0.8017], ["Si", 0.4704, 0.3844, 0.705], ["O", 0.7975, 0.7359, 0.7169], ["O", 0.265, 0.9013, 0.9329], ["O", 0.9662, 0.93, 0.7564], ["O", 0.5453, 0.5499, 0.9649], ["O", 0.5138, 0.5304, 0.6072], ["Si", 0.7127, 0.3539, 0.6798], ["O", 0.3047, 0.3324, 0.7956], ["O", 0.3227, 0.6719, 0.9635], ["O", 0.3401, 0.6427, 0.6087], ["Si", 0.1497, 0.5427, 0.829], ["Si", 0.1407, 0.1787, 0.686], ["O", 0.324, 0.4324, 0.6446], ["O", 0.8853, 0.2301, 0.7657], ["Si", 0.8923, 0.909, 0.9104], ["O", 0.1175, 0.681, 0.8288], ["O", 0.68, 0.8304, 0.9685], ["Si", 0.9211, 0.8423, 0.6282], ["Si", 0.6663, 0.1502, 0.6252], ["La", 0.4729, 0.709, 0.8819], ["Si", 0.9839, 0.1355, 0.9546], ["O", 0.3552, 0.1838, 0.9651], ["O", 0.1273, 0.2837, 0.7541], ["O", 0.4357, 0.0277, 0.7181], ["O", 0.7447, 0.765, 0.9225], ["O", 0.5229, 0.711, 0.6502], ["O", 0.7209, 0.2549, 0.6544], ["O", 0.2995, 0.2962, 0.6985], ["Si", 0.637, 0.7091, 0.7254], ["O", 0.9989, 0.9829, 0.6078], ["O", 0.0917, 0.4349, 0.8012], ["O", 0.0652, 0.5033, 0.7507], ["O", 0.6135, 0.7216, 0.7583], ["O", 0.0799, 0.7641, 0.7539], ["O", 0.9987, 0.0036, 0.9691], ["Si", 0.1264, 0.8041, 0.9135], ["O", 0.6169, 0.1697, 0.7588], ["O", 0.1426, 0.3055, 0.6075], ["O", 0.3286, 0.2104, 0.609], ["O", 0.9648, 0.4596, 0.9643], ["La", 0.0008, 0.752, 0.6991], ["O", 0.1629, 0.1587, 0.6528], ["Si", 0.1473, 0.8084, 0.8511], ["O", 0.0636, 0.4525, 0.8569], ["La", 0.2413, 0.1533, 0.7639], ["O", 0.0274, 0.8806, 0.9104], ["O", 0.1791, 0.7771, 0.8827], ["O", 0.7997, 0.1339, 0.8542], ["La", 0.879, 0.037, 0.7247], ["O", 0.2877, 0.4907, 0.8879], ["O", 0.1291, 0.2856, 0.9645], ["Si", 0.4047, 0.1122, 0.8285], ["Si", 0.4405, 0.9641, 0.9328], ["O", 0.3755, 0.0995, 0.7958], ["O", 0.6867, 0.0764, 0.8026], ["O", 0.8429, 0.6973, 0.6088], ["Si", 0.6675, 0.8645, 0.6395], ["O", 0.8482, 0.1489, 0.9668], ["O", 0.8345, 0.6325, 0.7786], ["O", 0.8123, 0.8606, 0.6498], ["O", 0.6514, 0.9999, 0.6491], ["La", 0.0156, 0.425, 0.6508], ["Si", 0.7472, 0.4877, 0.7974], ["Si", 0.956, 0.4765, 0.9302], ["O", 0.0788, 0.0275, 0.7033], ["La", 0.4183, 0.8524, 0.6883], ["O", 0.5036, 0.1361, 0.9235], ["Si", 0.4989, 0.2579, 0.9444], ["Si", 0.9252, 0.095, 0.862], ["O", 0.9416, 0.0682, 0.9238], ["Si", 0.968, 0.7959, 0.7719], ["O", 0.0002, 0.4949, 0.6088], ["O", 0.8495, 0.9411, 0.8794], ["O", 0.5155, 0.5482, 0.7129], ["O", 0.6323, 0.8467, 0.7101], ["O", 0.6964, 0.2618, 0.7083]]}, "definitions": "The barrier for holes is the channel's valence edge less the insulator's, and that for electrons is the insulator's conduction edge less the channel's. By our own rule, the glass's valence edge passes over one filled level for every 20 anions, which in oxides usually puts it 0.2 to 0.7 eV under the highest, and with nitrogen can put it further. Its conduction edge passes over up to as many empty levels that are spread over fewer than ten atoms.", "notes_on_the_results": {"known_limit": "Against 12 measured cases on GaN and SiC, ten of this method's conduction edges were within about 0.8 eV, as often high as low. MgO's was about 3 eV too low, and that of an oxide of Al and Ti 1.5 eV too high. So a change in the barrier for electrons between insulators was no better than predicting none. "}, "run_times": ["r²SCAN and HSE06 on the channel's crystal (8 atoms): 8 s on 16 vCPUs (Intel Xeon).", "melt, quench and vibrations of the glass with PET-MAD, 6 runs (116 atoms): 2,178 to 2,872 s each on 4 vCPUs (AMD EPYC).", "r²SCAN relaxation of the glass in the DFT code, 6 runs (116 atoms): 149 to 492 s each on 16 vCPUs (AMD EPYC).", "levels of the glass in the DFT code, once with HSE06 and twice with dielectric-dependent PBE0, 6 runs (116 atoms): 288 to 485 s each on 16 vCPUs (AMD EPYC, Intel Xeon).", "melt and quench of the insulator on the channel with PET-MAD, 10 runs (296 atoms): 1,077 to 1,782 s each on 16 vCPUs (AMD EPYC).", "r²SCAN relaxation of the stack in the DFT code, 10 runs (392 atoms): 260 to 759 s each on 16 vCPUs (AMD EPYC, Intel Xeon)."]}